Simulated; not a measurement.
{"formula": "Zr5Ti", "space_group": "P-62m", "property": "Bader charges", "method": {"name": "r²SCAN, with Bader's analysis of an all-electron density by linearised augmented plane waves (LAPW), on the structure that was relaxed by PAW", "program": "The DFT code, after a first analysis in the DFT code", "known_error": "LAPW is used since a first analysis by PAW showed a very flat density between the atoms. There a small change of the density can create, remove or multiply the electrons outside the atoms, and the DFT code warns that even a small error or strain can change an atom's charge by over 1 e. We give no figure for LAPW's own error, and these values are for one functional, one volume and one k-mesh, and for its default basis. A larger basis can still change or remove a faint maximum."}, "notes": ["A Bader charge is not an oxidation state: in a salt it's usually smaller, and in an alloy it also counts how the atoms share the space.", "Our own script averages the atoms' charges, and gives any maximum of the density on a bond between two like atoms of a non-metal or metalloid to those atoms.", "Electrons between the atoms, as in an electride, count as an atom's unless the density has a maximum there."], "values": {"mean_charges_e": {"Zr": -0.06, "Ti": 0.32}, "mean_basin_volumes_Å3": {"Zr": 23.4, "Ti": 17.4}, "electrons_outside_the_atoms_per_formula_unit": 0.02}, "structure": {"cell": {"a": 5.546, "c": 5.056}, "sites": [["Zr", "2c", "1/3", "2/3", 0], ["Zr", "3g", 0.3184, 0, 0.5], ["Ti", "1a", 0, 0, 0]], "relaxed_in": "r²SCAN", "starting_structure": "a calculated one from the Alexandria database"}, "ground_state": {"method": "r²SCAN", "program": "dft", "energy_above_hull_meV_per_atom": 37, "magnetic_order": "none"}, "notes_on_the_results": {"notes": ["The density has maxima away from the nuclei, whose 0.02 electrons per formula unit belong to no atom.", "Those maxima are faint: on the way to a nearby nucleus the density falls by at most 0.000073%. The charges of a formula unit's atoms add up to the electrons outside the atoms, and so depend on them too.", "A run by PAW on the same build, with a cutoff of 700 eV, has 0.02 electrons per formula unit outside the atoms, and the same charges within 0.01 e."]}, "run_times": {"this_property": ["r²SCAN single point with Bader charges (6 atoms, 810 k-points): 51 s on 4 vCPUs (Intel Xeon).", "r²SCAN all-electron LAPW single point with Bader charges (6 atoms, 810 k-points): 1.7 min on 4 vCPUs (Intel Xeon).", "r²SCAN single point with Bader charges (6 atoms, 810 k-points, 700 eV cutoff): 29 s on 4 vCPUs (Intel Xeon).", "Together these used 12 vCPU-minutes."]}}